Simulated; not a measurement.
{"formula": "Cu2InAlSe4", "space_group": "I-4", "property": "elastic stiffness", "method": {"name": "r²SCAN, from the stresses under strains of about 1% with the atoms relaxed, at 0 K", "program": "dft", "known_error": "In our tests of r²SCAN on semiconductors and insulators without moments, the bulk modulus was typically 6% from the measured one (167 crystals), and the shear modulus 4%, mostly too high (57)."}, "notes": ["The constants are the independent ones, in Voigt's notation, with x along a and y in the plane of a and b.", "The first three moduli are a polycrystal's, as Hill's means of Reuss's and Voigt's bounds, and they give the sound speeds and the Debye temperature. The hydrostatic bulk modulus is a single crystal's, in the limit of zero pressure. The minimum conductivity is Cahill's estimate of what vibrations alone would carry in the same solid fully disordered, at high temperature, and isn't the crystal's.", "An elastically stable crystal can still have unstable vibrations.", "The remaining notes are on the crystal's structure and ground state.", "r²SCAN puts Cu's and Ag's filled d levels too high, so such a compound's gap is typically 0.6 to 1.1 eV too narrow, and can close."], "structure": {"cell": {"a": 5.697, "c": 11.362}, "sites": [["Cu", "2a", 0, 0, 0], ["Cu", "2c", 0, 0.5, 0.25], ["In", "2b", 0, 0, 0.5], ["Al", "2d", 0, 0.5, 0.75], ["Se", "8g", 0.2337, 0.2369, 0.8681]], "relaxed_in": "r²SCAN", "starting_structure": "a calculated one from the Materials Project"}, "values": {"bulk_modulus_GPa": 66.2, "shear_modulus_GPa": 26.8, "young_modulus_GPa": 70.8, "poisson_ratio": 0.32, "elastically_stable": true, "elastic_constants_GPa": {"C11": 88.1, "C12": 54.2, "C13": 55.7, "C33": 88.4, "C44": 37.2, "C66": 36.6, "C16": -0.5}, "density_g_per_cm3": 5.27, "hydrostatic_bulk_modulus_GPa": 66.2, "bulk_modulus_bounds_GPa": [66.2, 66.2], "shear_modulus_bounds_GPa": [24.7, 28.8], "universal_anisotropy_index": 0.82, "bulk_over_shear_modulus": 2.47, "young_moduli_along_x_y_z_GPa": [46.1, 46.1, 44.8], "linear_compressibilities_along_x_y_z_per_TPa": [5.13, 5.13, 4.85], "longitudinal_sound_speed_km_per_s": 4.4, "transverse_sound_speed_km_per_s": 2.25, "mean_sound_speed_km_per_s": 2.53, "debye_temperature_K": 264, "minimum_lattice_thermal_conductivity_W_per_m_K": 0.61}, "ground_state": {"method": "r²SCAN", "program": "dft", "energy_above_hull_meV_per_atom": 4, "magnetic_order": "none"}, "run_times": {"this_property": ["r²SCAN relaxation in a fixed cell for the elastic constants, 5 runs (8 atoms, 300 k-points): from 8 s (1 step) to 87 s (6 steps) on 16 vCPUs (AMD EPYC), summing to 3.6 min."]}}